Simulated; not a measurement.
{"formula": "NaZnVF6", "space_group": "P-31c", "property": "Bader charges", "method": {"name": "r²SCAN+U (U = 1 eV on V), with Bader's analysis of the density", "program": "our DFT code", "known_error": "In our tests on over 100 crystals, our DFT code's and VASP's mean charges of an element differed by 0.01 e in the median, and by about 0.3 e at most, in perchlorates, where our DFT code's match a calculation with all the electrons."}, "notes": ["A Bader charge is not an oxidation state: in a salt it's usually smaller, and in an alloy it also counts how the atoms share the space.", "Our own script averages the atoms' charges, and gives any maximum of the density on a bond between two like atoms of a non-metal or metalloid to those atoms.", "The remaining notes are on the crystal's structure and ground state.", "In our tests on five chlorides and bromides, the gap in r²SCAN with a U was up to 1.5 eV too narrow. We have tested no fluoride, whose gap may be several eV too narrow.", "r²SCAN+U can choose the wrong magnetic order, or give one to a crystal that really has none."], "caution": "The crystal's structure or ground state is in some doubt; see the notes after the results.", "structure": {"cell": {"a": 5.263, "c": 9.563}, "sites": [["Na", "2b", 0, 0, 0], ["Zn", "2c", "1/3", "2/3", 0.25], ["V", "2d", "2/3", "1/3", 0.25], ["F", "12i", 0.0126, 0.3639, 0.6403]], "relaxed_in": "r²SCAN+U (U = 1 eV on V)", "starting_structure": "a calculated one from the Alexandria database"}, "values": {"mean_charges_e": {"Na": 0.92, "Zn": 1.51, "V": 2.12, "F": -0.76}, "mean_basin_volumes_Å3": {"Na": 8.3, "Zn": 8.7, "V": 7.7, "F": 15.0}}, "ground_state": {"method": "r²SCAN+U", "program": "our DFT code", "energy_above_hull_meV_per_atom": 20, "magnetic_order": "ferromagnetic", "kind_of_order_is_decided_in_this_method": false}, "notes_on_the_results": {"notes": ["The remaining notes are on the crystal's structure and ground state.", "The magnetic order is undecided, since the lowest states are too close to rank with confidence."]}, "run_times": {"this_property": ["Our DFT code, r²SCAN+U single point with Bader charges (18 atoms, 196 k-points, spin-polarised): 17 s on 16 vCPUs (Intel Xeon)."]}}